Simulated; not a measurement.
{"formula": "NiCO3", "space_group": "Pnma", "property": "refractive index and optical absorption", "method": {"name": "r²SCAN+U by independent particles, moved to HSE06's gap, without excitons, local fields, phonons or spin–orbit coupling", "program": "dft", "known_error": "We have no test on magnets, and in our tests on 54 other crystals with direct gaps over 1.2 eV, it missed the refractive index measured below the gap by 3% on average."}, "notes": ["In a magnet one shift for all transitions is crude, and those within an ion's own shell, which colour many such crystals, are missing.", "The onsets share the error of HSE06's gap. In our tests on 44 magnetic insulators of 3d metals, HSE06 missed the measured gap, mostly an edge of absorption, by 0.7 eV on average, and was usually too wide.", "Coordinates of k are in the reciprocal axes of the conventional cell.", "The remaining notes are on the crystal's structure and ground state.", "In our tests on oxides of divalent Mn or Ni, the gap in r²SCAN with a U was mostly too narrow, by up to 1.8 eV.", "r²SCAN+U can choose the wrong magnetic order, or give one to a crystal that really has none."], "values": {"refractive_index_at_long_wavelengths": 1.8, "electronic_permittivity": 3.23, "refractive_index_at_589_nm": 1.82, "refractive_index_at_589_nm_by_polarisation": {"along a": 1.71, "along b": 1.9, "along c": 1.86}, "birefringence_at_long_wavelengths": 0.17, "birefringence_at_589_nm": 0.183, "abbe_number": 45, "onset_of_direct_absorption_at_1_per_μm_eV": 5.2, "onset_above_band_gap_eV": 0.17, "onset_of_direct_absorption_at_10_per_μm_eV": 5.37, "direct_absorption_at_589_nm_per_μm": 0, "efficiency_of_an_ideal_solar_cell_0.5_μm_thick_by_direct_absorption_percent": 0.0}, "measured": ["Measured on NiCO3 (calcite type, R-3c): refractive index 1.721 (at 589 nm, along c).", "Measured on NiCO3 (calcite type, R-3c): refractive index 1.93 (at 589 nm, in the basal plane).", "Measured on NiCO3 (R-3c): refractive index 1.696 (powder, at 589 nm, along c, grain immersion in white light).", "Measured on NiCO3 (R-3c): refractive index 1.93 (at 589 nm, in the basal plane, optical examination in visible light).", "Measured on NiCO3 (R-3c): refractive index 1.913 (powder, at 589 nm, in the basal plane, grain immersion in white light).", "Measured on NiCO3 (R-3c): refractive index 1.721 (at 589 nm, along c, optical examination in visible light)."], "structure": {"cell": {"a": 5.804, "b": 7.394, "c": 4.357}, "sites": [["Ni", "4a", 0, 0, 0], ["C", "4c", 0.1335, 0.25, 0.4972], ["O", "4c", 0.0512, 0.25, 0.2249], ["O", "8d", 0.1808, 0.0995, 0.6317]], "relaxed_in": "r²SCAN+U (U = 2.4 eV on Ni)", "starting_structure": "a calculated one from the Open Quantum Materials Database"}, "ground_state": {"method": "r²SCAN+U", "program": "dft", "energy_above_hull_meV_per_atom": 56, "magnetic_order": "antiferromagnetic"}, "notes_on_the_results": {"notes": ["Every transition is moved up by 1.35 eV, which makes the least direct gap 5.09 eV, as in HSE06. The band gap in HSE06 is 5.04 eV, and without phonons nothing is absorbed between the two.", "The transition across r²SCAN+U's least direct gap, at the zone-boundary point k = (0.5, 0, 0.5), is forbidden or nearly so: its Kane energy 2|p|²/m is under 0.01 eV. The first transition at that point whose mean Kane energy is 1 eV or more lies 2.70 eV higher.", "Some polarisation reaches 1 per μm at 5.15 eV, and at 5.28 eV all of them do, a spread of 0.13 eV. By axis, it is first reached at 5.28 eV along a, 5.15 eV along b and 5.23 eV along c.", "Up to 12 eV, the mean ε₂, smoothed by 0.1 eV, has peaks of 1.3 at 5.5 eV, 1.7 at 6.8 eV, 2.9 at 8.1 eV and 2.7 at 9.9 eV.", "The remaining notes are on the crystal's structure and ground state.", "The crystal lies 56 meV per atom above another structure of this formula, a measured one (COD 9007712) in space group R-3c."]}, "run_times": {"this_property": ["HSE06 single point with band energies (20 atoms, 32 k-points, bands at 1 k-point, spin-polarised): 30 s on 16 vCPUs (AMD EPYC).", "r²SCAN+U single point with independent-particle optics (20 atoms, 200 k-points, 100-point k-mesh for the optics, 148 bands, k·p interpolation between the k-points, spin-polarised): 39 s on 16 vCPUs (AMD EPYC).", "r²SCAN+U single point with independent-particle optics (20 atoms, 200 k-points, 1 k-point for the optics, 51 empty bands, spin-polarised): 41 s on 16 vCPUs (AMD EPYC).", "Together these used 29 vCPU-minutes."]}}